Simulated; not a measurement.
{"formula": "LiZnN", "space_group": "F-43m", "property": "relaxed structure and ground state", "method": {"name": "r²SCAN0", "program": "dft", "in_general": "The crystal is relaxed with density functional theory in a plane-wave PAW code, using r²SCAN0, a hybrid of r²SCAN with a quarter of exact exchange, with spin. DFT starts from a learned potential's guess (PET-MAD or PET-OMat) where that lies near the starting structure, and from the starting structure too where the guess goes far. A few collinear magnetic orders are tried wherever a moment survives, and the relaxation keeps the starting symmetry unless such an order lowers it. All this is at 0 K, for perfectly ordered crystals, without zero-point energy, spin–orbit coupling, a Hubbard U or long-range dispersion forces. Here r²SCAN relaxes each crystal first and searches its magnetic orders. r²SCAN0 then relaxes it again on a coarser k-mesh, and its energy is corrected to the usual mesh by the change that r²SCAN shows between the two. In HSE06, where we tested it, that leaves an error of about 2 meV per atom in an insulator, and up to 20 in a metal. Where both functionals give a crystal no moments and a gap of over 0.15 eV, and r²SCAN shows that the coarser mesh displaces its structure, that is corrected in the same way."}, "values": {"volume_Å3_per_atom": 9.44, "density_g_per_cm3": 5.06, "formation_energy_eV_per_atom": -0.41, "band_gap_eV": 2.93, "least_direct_gap_eV": 2.93, "magnetic_order": "none"}, "structure": {"cell": {"a": 4.838}, "sites": [["Li", "4a", 0, 0, 0], ["Zn", "4b", 0.5, 0.5, 0.5], ["N", "4c", 0.25, 0.25, 0.25]], "relaxed_in": "r²SCAN0", "starting_structure": "a measured one from the Crystallography Open Database", "before_relaxation": {"space_group": "F-43m", "cell": {"a": 4.877}, "sites": [["Li", "4a", 0, 0, 0], ["Zn", "4b", 0.5, 0.5, 0.5], ["N", "4c", 0.25, 0.25, 0.25]]}}, "measured": ["Measured at an unlisted temperature: a = 4.877 Å (Juza and Hund, Naturwissenschaften 33, 121, 1946; COD 1528616). Cells that old were often given in kX units, and so may be 0.2% too short. The relaxed volume is 2.4% smaller."], "notes_on_the_results": {"notes": ["Relaxed LiZnN: space group F-43m, 3 atoms in the primitive cell, 9.44 Å³ per atom, 5.06 g/cm³", "Neighbours: Li has 4 N at 2.09 Å and 6 Zn at 2.42 Å [LiN₄ tetrahedron]. Zn has 4 N at 2.09 Å and 6 Li at 2.42 Å [ZnN₄ tetrahedron]. N has 4 Zn at 2.09 Å and 4 Li at 2.09 Å [NZn₄Li₄ cube]. The shortest Li–Li distance is 3.42 Å and Zn–Zn 3.42 Å.", "Formation energy: −0.410 eV per atom, from bcc Li (space group Im-3m), hcp Zn (space group P6_3/mmc) and N₂ molecules.", "Magnetism: no moments.", "r²SCAN had relaxed the crystal to 9.59 Å³ per atom.", "Band gap (r²SCAN0): 2.93 eV, direct, at Γ. On this structure r²SCAN's gap is 1.13 eV, and direct."]}, "run_times": {"this_calculation": ["r²SCAN single point, 4 runs (3 atoms): from 3 s (11×11×11 k-mesh) to 8 s (12×12×12 k-mesh) on 4 vCPUs, summing to 18 s.", "r²SCAN relaxation (3 atoms, 7×7×7 k-mesh, 5 steps): 4 s on 4 vCPUs (Intel Xeon).", "r²SCAN0 relaxation (3 atoms, 6×6×6 k-mesh, 7 steps): 8 s on 16 vCPUs (AMD EPYC).", "r²SCAN single point with band energies, 2 runs (3 atoms, 7×7×7 k-mesh): 3 s (bands at 72 k-points) and 3 s (bands at 2 k-points) on 4 vCPUs (AMD EPYC).", "r²SCAN0 single point (3 atoms, 8×8×8 k-mesh): 4 s on 16 vCPUs (AMD EPYC).", "Together these used 5.1 vCPU-minutes."]}}